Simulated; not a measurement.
{"formula": "Pa3Hg", "space_group": "P4/mmm", "property": "Bader charges", "method": {"name": "r²SCAN, with Bader's analysis of the density", "program": "our DFT code", "known_error": "In our tests on over 100 crystals, our DFT code's and VASP's mean charges of an element differed by 0.01 e in the median, and by about 0.3 e at most, in perchlorates, where our DFT code's match a calculation with all the electrons."}, "notes": ["Sites are numbered by element in the order of the structure's list, and are given only where an element's atoms differ by 0.05 e or more.", "A Bader charge is not an oxidation state: in a salt it's usually smaller, and in an alloy it also counts how the atoms share the space.", "Our own script averages the atoms' charges, and gives any maximum of the density on a bond between two like atoms of a non-metal or metalloid to those atoms.", "Electrons between the atoms, as in an electride, count as an atom's unless the density has a maximum there.", "The values leave out spin–orbit coupling.", "The remaining notes are on the crystal's structure and ground state.", "Few compounds of Pa have been made, so a missing competing phase is likelier than usual.", "DFT can miss strong correlation in the 5f bands of protactinium, so the real states at the Fermi level may be quite different."], "values": {"mean_charges_e": {"Pa": 0.35, "Hg": -1.06}, "charges_of_unlike_sites_e": {"Pa1": -0.14, "Pa2": 0.6}, "mean_basin_volumes_Å3": {"Pa": 24.2, "Hg": 24.3}}, "structure": {"cell": {"a": 5.489, "c": 3.215}, "sites": [["Pa", "1a", 0, 0, 0], ["Pa", "2e", 0, 0.5, 0.5], ["Hg", "1c", 0.5, 0.5, 0]], "relaxed_in": "r²SCAN", "starting_structure": "a calculated one from the Alexandria database"}, "ground_state": {"method": "r²SCAN", "program": "our DFT code", "energy_above_hull_meV_per_atom": 0, "magnetic_order": "none"}, "run_times": {"this_property": ["Our DFT code, r²SCAN single point with Bader charges (4 atoms, 2,156 k-points): 72 s on 4 vCPUs (Intel Xeon)."]}}